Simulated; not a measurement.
{"step": "Al(C2H5)3* → Al(C2H5)2* + C2H5*", "covered_by": "acac*, 4 in the cell, or 2.2 a nm²", "abbreviations": {"acac": "acetylacetonate, C5H7O2"}, "face": "θ-CuAl₂(001)", "about": "Part of a network of reactions for the thermal atomic layer deposition of CuAl2 on itself. The slab was cut from the crystal at rev-vdW-DF2's lattice (a = 6.044, c = 4.870 Å), and is 7.1 Å thick, with its lowest 55% of atoms held and Al outermost. In rev-vdW-DF2 it had the lowest surface energy of 29 endings of 9 low-index faces that aren't polar, each in its smallest cell, at chemical potentials midway between those of the film's equilibria with its two neighbouring solids. In rev-vdW-DF2's tests of this slab with Cl, CO and an adatom, a finer k-mesh than the energies' moved an energy of adsorption by up to 0.07 eV (5.8%), a wider cell (where the site was the same) by 0.02 eV (1.8%), and more held layers by 0.10 eV (8.0%), where the percentages are of those energies' mean size. The film is taken to be this form of the crystal, though it may grow in another, or be amorphous.", "method": "Plane-wave PAW DFT in our DFT code. rev-vdW-DF2 made the structures and vibrations, from starts that learned potentials proposed, and r²SCAN+rVV10, optB88-vdW and RPBE are single points on those structures. optB88-vdW is close kin to rev-vdW-DF2, so their agreement shows little. RPBE has no dispersion, so it binds large fragments too weakly, to the slab and to each other. A star marks what is adsorbed. Energies are electronic, with no zero-point energy unless they say so. PET-MAD ran with D3 dispersion. The slab is Al80Cu30, with its lowest 60 atoms held, in a cell of 1.83 nm² by 25 Å, with a dipole correction. Its k-mesh is 2×2 shifted for structures and 3×3 for energies, which are extrapolated from a Gaussian smearing of 0.2 eV. Each energy had a search for lower electronic states. rev-vdW-DF2's also tested for a magnet, and the other methods have spin only where it found one. In a bond or a structure the slab's atoms are marked (s) and the layer's (l), and z is from the slab's highest atom under the layer alone. Atoms count as bonded within 1.22 times the sum of their covalent radii plus 0.1 Å, and hollows of different stacking aren't told apart. Wavenumbers are with the slab held still, so by the reduced mass the stretch of a bond to one of its atoms is too low, by up to about half where that atom is much the lighter. The layer is held still too, so the stretch of a heavy atom's bond to one of its light atoms can be several times too low. The layer's copies are spectators, and whatever the equation names is added to them. Every structure has that same count, which stay whole on the slab but are arranged anew, and its energy is taken against the layer alone, as its own search arranged it, which needn't be the lowest way. What is added can squeeze the spectators into the rest of a small cell, which can cost more than on a wide face at this coverage. Only a metal atom that is added, bare or in a complex, may bond to spectators, and not if one of its ligands is their like. Any other bond to one counts as another species, and so as another step. Whether such a layer would form, or last at a process's temperature, isn't tested here. Each reactant and product is at its lowest found, in a cell of its own with the whole layer. But Al(C2H5)3* was sought by landing the free molecule, so a lower form may lie behind a barrier. A path may pass through such a form, and the values still count from the given one.", "the_layer_alone_in_rev-vdW-DF2": {"copies_by_their_bonds": {"C to 1 Al; O to 1 Al; O to 2 Al": 4}}, "search": "The learned potential PET-MAD began 18 scans and 40 guesses with the bonds half made, tried tops in 80 further arrangements of the spectators, and refined the lowest. DFT tried 4 of its lowest paths, and a lower one may exist. Moves between sites, of the spectators too, are taken to be faster than the step.", "known_errors": ["Against 15 barriers of small molecules on Ru, Rh, Ir and NiAl, derived from measurements (three are those of functionals that match molecular beams, one of them RPBE), the mean absolute error was 0.41 eV (46% of the mean size) in rev-vdW-DF2, 0.50 (55%) in r²SCAN+rVV10, 0.35 (39%) in optB88-vdW and 0.16 (18%) in RPBE. On average rev-vdW-DF2 put the 7 from the gas 0.56 eV (77%) too low, the 5 splittings on the surface 0.29 eV (31%) too low and the 3 recombinations 0.28 eV (22%) too high. In rev-vdW-DF2, 29 differences between them of over 0.2 eV (0.87 on average) were 58% off, and 86% had the right sign. So rev-vdW-DF2 missed our pass mark (0.2 eV and 25%, with differences under 50% off and 85% right in sign). RPBE met it. Trends between faces are barely tested. No measured case had a halogen, a precursor or a large ligand, or was on Mo or a silicide.", "In all 26 whole reactions that were checked against tabulated enthalpies (of metal halides, carbonyls and RuO₄), all four methods put the way from the gaseous precursor to the film too far uphill, by a mean 1.6 to 1.9 eV a molecule (47% to 57% of the mean size). Their spread doesn't show this error, and how it's shared among the steps is unknown.", "That check is of clean faces. Among spectators only two values were checked, water's binding among O on Ru and CO's barrier to burning among O on Rh (with 0.44 of a layer, against the measured 0.5), and the mean absolute error was 0.18 eV (20% of the mean size) in rev-vdW-DF2, 0.33 (37%) in r²SCAN+rVV10, 0.18 (21%) in optB88-vdW and 0.27 (30%) in RPBE. These are too few for a pass.", "A lower arrangement may exist. A fragment that is no step's reactant has seldom had such a start.", "Of 161 random states and tops on covered faces, a search twice as long from another seed found one lower by over 0.1 eV for 29 (18%), by 1.12 eV at most, and only a higher one for 25. It found one for 1 of the 2 that had none.", "In 14 random cases with no spin in the narrower cells, VASP's r²SCAN+rVV10 gave the saddles' heights over their two ends within 0.008 eV of this program's on average (1.0% of their mean size), and 0.04 eV at worst."], "outcome": "On the lowest proposed path DFT couldn't converge this step's saddle, so the barrier is only an estimate, which may be too high or too low. The top is no stationary point: DFT relaxed it with its reacting coordinates held where PET-MAD's path was highest, and with springs on any other bond within the adsorbate that was about to part. ", "top_above_the_reactants_eV": {"clean": {"rev-vdW-DF2": 0.15, "r²SCAN+rVV10": 0.05, "optB88-vdW": 0.23, "RPBE": 0.27}}, "top_above_the_free_molecule_eV": {"clean": {"rev-vdW-DF2": -1.08, "r²SCAN+rVV10": -1.29, "optB88-vdW": -1.07, "RPBE": 0.25}}, "entrance": "PET-MAD pressed the molecule through the layer onto the slab and lifted it off in several ways, and DFT relaxed only the highest point of the lowest one or two, with the height of its centre held and springs that keep its bonds from stretching far, which can raise it. A point whose layer then moved by over 0.8 Å is passed over, so the easiest way in may be lower. It lay 6.5 Å from the slab, and at 0.36 eV against the free molecule in rev-vdW-DF2. It was still 1.2 Å above the layer there, so that energy probably comes from bending the molecule or rearranging the layer, which weren't told apart. It may be a real cost of getting ready to bind, or may be the search's. The layer moved by up to 0.5 Å in that relaxation, so a point further in may lie higher.", "in_rev-vdW-DF2": {"apart": {"Al(C2H5)3*": "no bond to the slab; Al to a spectator's O"}, "at_the_top": {"bonds_to_the_slab_Å": {"Al1–Al(s)": [2.61], "C16–Al(s)": [2.06]}, "own_bonds_Å": {"Al1–C2": 2.0, "C2–C5": 1.53, "Al1–C9": 1.99, "C9–C12": 1.52, "C16–C19": 1.53}, "bader_charge_e": "not given, as its basins were doubtful", "work_function_eV": {"the_layer_alone": 3.61, "with_it": 3.48}, "wavenumbers_cm-1": "32 72 86 95 102 124 136 145 159 171 196 207 224 238 248 259 277 304 415 525 549 556 559 639 852 902 913 920 938 948 986 986 1026 1143 1167 1169 1180 1218 1236 1349 1358 1363 1387 1398 1406 1422 1431 1438 1444 1446 1454 2813 2886 2887 2904 2907 2911 2919 2920 2956 2963 2964 2972 2978 2996 3010", "to_the_nearest_spectators_Å": ["H4–H(l) 2.01", "H14–H(l) 2.17", "H22–H(l) 2.34"], "structure_Å": "Al1 0.00 0.00 2.19; C2 -1.70 0.40 3.16; H3 -2.43 0.97 2.57; H4 -1.39 1.06 3.99; C5 -2.40 -0.83 3.76; H6 -2.85 -1.46 2.99; H7 -1.71 -1.46 4.34; H8 -3.21 -0.53 4.46; C9 1.25 -0.79 3.51; H10 0.59 -1.40 4.16; H11 1.54 0.07 4.15; C12 2.49 -1.60 3.15; H13 2.22 -2.55 2.65; H14 3.09 -1.86 4.04; H15 3.16 -1.06 2.46; C16 1.53 2.55 2.16; H17 1.35 3.58 2.50; H18 0.75 1.99 2.73; C19 2.92 2.10 2.60; H20 3.14 1.06 2.30; H21 3.06 2.16 3.69; H22 3.70 2.72 2.13; Al(s) 0.19 -0.11 -0.41; Al(s) 1.25 2.61 0.12; H(l) -1.56 2.90 3.20; H(l) 3.95 -3.85 3.99; H(l) 4.00 5.00 2.56"}}, "notes": ["Al(C2H5)3* is bound differently on the clean face (Al to 2 Al; C to 1 Al), so the two faces' values are of unlike states.", "Some of the clean face's values are from a cell of another width.", "In RPBE the reactant lies above the free molecule at this structure, so barriers and rates from that state mean little there."], "notes_on_the_results": {"doubts": ["Al(C2H5)3*, with the layer, moves an atom of the slab by about 0.89 Å, so it doesn't simply lie on the face as that was cut.", "The top, with the layer, moves an atom of the slab by about 1.26 Å, so it doesn't simply lie on the face as that was cut."]}, "run_times": ["a search for a fragment's layers with the learned potential PET-MAD (250 atoms): 6,349 s on 16 vCPUs (AMD EPYC).", "anneals by molecular dynamics, and relaxations with a learned potential, and not DFT (166 atoms): 135 s on one shared H100.", "relaxations with a learned potential, and not DFT (166 atoms): 4 s on one shared H100.", "rev-vdW-DF2 relaxation of a slab in our DFT code, 5 runs (166 atoms): 133 to 532 s each on 16 vCPUs (AMD EPYC).", "rev-vdW-DF2 single point on a slab in our DFT code, with a search for lower electronic states, 4 runs (166 to 188 atoms): 58 to 458 s each on 16 vCPUs (AMD EPYC).", "a search for a fragment's poses with the learned potential PET-MAD (132 atoms): 2,181 s on 16 vCPUs (AMD EPYC).", "a search for a step's saddles with the learned potential PET-MAD, 2 runs (132 to 188 atoms): 1,616 to 5,474 s each on 16 vCPUs (AMD EPYC).", "a search for a fragment's poses among spectators with the learned potential PET-MAD (188 atoms): 2,313 s on 16 vCPUs (AMD EPYC).", "rev-vdW-DF2 search for a saddle and its ends in our DFT code, with the learned potential PET-MAD choosing the steps (188 atoms): 6,703 s on 16 vCPUs (AMD EPYC).", "r²SCAN+rVV10 single point on a slab in our DFT code, with a search for lower electronic states, 2 runs (166 to 188 atoms): 309 to 397 s each on 16 vCPUs (AMD EPYC).", "optB88-vdW single point on a slab in our DFT code, with a search for lower electronic states, 2 runs (166 to 188 atoms): 130 to 142 s each on 16 vCPUs (AMD EPYC).", "RPBE single point on a slab in our DFT code, with a search for lower electronic states, 2 runs (166 to 188 atoms): 98 to 102 s each on 16 vCPUs (AMD EPYC).", "rev-vdW-DF2 force constants of an adsorbate by finite differences in our DFT code, 4 runs (188 atoms): 1,157 to 1,592 s each on 16 vCPUs (AMD EPYC)."]}